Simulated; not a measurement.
{"title": "A matched pair for the selective deposition of HfO₂: HfCl₄, with no inhibitor, on Cl-terminated Si and on SiO₂", "precursor": "HfCl₄ [hafnium tetrachloride]", "series": ["Selective deposition: HfCl₄ [hafnium tetrachloride], with no inhibitor, on two surfaces. The first is each member in turn, and the second is amorphous SiO₂ with 4.1 OH per nm²", "Selective deposition: each precursor, with no inhibitor, on two surfaces. The first is Si(100)-(2×1), with one Cl on each dimer atom, and the second is amorphous SiO₂ with 4.1 OH per nm²"], "method": "Plane-wave PAW DFT, on periodic slabs. Learned potentials quenched any glass and proposed the poses and paths, and r²SCAN+rVV10 refined the lowest, so it gives the structures, bond lengths and charges. The other functionals' energies are single points on those structures, with hybrids only where the slab has a gap. A lower pose or path may exist, and only a few sorts of first reaction were searched.", "known_errors": "Such calculations failed our test of whether they predict a measured selectivity. A kinetic rule, which we fixed beforehand, turned their energies into a call of growth on one surface, on the other, or with no selectivity. It was right for 22 of 50 published cases (44%), where always saying “no selectivity” is right for 25. Of the 25 selective cases it got 6 and had 3 backwards, and it called 9 of the other 25 selective. Where all the functionals agreed it was right for 19 of 38. On 24 further cases it got 11, as does that same guess. This tests the slabs, the energies and that rule together, and says nothing of any one energy's accuracy. The simpler comparisons of rates that are given here weren't tested themselves, and neither they nor the methods' agreement should be read as a forecast of whether or where a film grows. Each surface is one small, ideal patch, which is taken to stay as it is. A rate is that of the most reactive site that was found, however scarce, so a face with few such sites can seem as reactive as one with many. Steps, grain boundaries, dirt, later reactions, the precursor's decomposition in the gas and the growth of nuclei are left out, so a ratio of first steps' rates isn't a film's selectivity. This method's transition states missed our check against measurements: r²SCAN+rVV10 put 18 of 19, mostly of small molecules on silicon and metals, lower against the gas than experiments do, and was off by 0.38 eV on average (76% of their mean size, or 3.7 decades in a rate at 250 °C), and rev-vdW-DF2 by 0.30 eV (59%). A second check judged r²SCAN+rVV10's mean errors by pass marks that we fixed beforehand. Its measurements are mostly of small molecules, and its desorptions mostly of weakly bound ones, near 200 K. The 55 free-energy barriers to desorption from metals were 22% off, mostly too high, which passes, but is no better than guessing one value for all (rev-vdW-DF2 was 30% off, mostly too low, and misses). Without Au and Ag r²SCAN+rVV10's error is 32%, which would miss. The 31 on bare oxides and graphite were 18% off, which passes (rev-vdW-DF2 was 29% off, and misses). The 20 prefactors of desorption were 1.5 decades off, mostly too high, which only just passes, but is no better than guessing one value for all. The 16 free-energy barriers to a first reaction on metals were 26% off, mostly too low, which misses (rev-vdW-DF2 was 26% off, mostly too low, and misses). The 14 free-energy barriers to a layer's decomposition on metals were 51% off, mostly too high, which misses, and is no better than guessing one value for all (rev-vdW-DF2 was 50% off, and misses). The worst was four times too high, in a perfect layer that left its fragments no free site, and 3 more layers gave no value. The 10 chances that a precursor reacts at a collision were 4.2 decades off, too high in 8, which misses, and is no better than guessing one value for all (rev-vdW-DF2 was 4.0 decades off, too high in 8, and misses). About half of those references are our estimates from the dose that saturates a face, whereas the calculation is for its best site. The 12 chances that H₂ or CH₄ reacts at a collision with a metal were 1.6 decades off, too high in 12, which passes (rev-vdW-DF2 was 1.0 decades off, too high in 10, and passes). The 43 full layers' densities were 27% off, which misses. On metals the outcome was right for 42 of 43 molecules that react on heating, and 18 of 27 that leave whole, which misses. Another 5 of its slowest cases hadn't ended. No rate was checked for a precursor of Mo, Ru or Hf, on a native oxide, or for any precursor on a layer. The SiO₂ slab isn't in its lowest form. The values here count from the slab as it was prepared, unless they say otherwise.", "definitions": "Energies are electronic ones, in eV, with no zero-point term. A binding energy, a top and a reaction energy count from the surface and the molecule apart, and are negative where they lie lower. A reaction's top is its highest saddle, or what stands in for one, and its products may lie higher still. Its barrier is that top above the whole molecule's bound state, as it's given. No barrier was searched between that state and the gas or a path's start, so the desorption barrier is taken as the binding's size. A reaction's values are those of the site where its path was followed, and its product may lie lower at another. A table of the fastest reaction's rates takes each method's own fastest at each temperature. A star marks what is bound to the surface, and ·H a molecule or ligand that has taken up a hydrogen.", "rates": {"about": "Rates are by transition-state theory, from each named method's energies on r²SCAN+rVV10's structures, with a value for each temperature. The spread is the range of the methods' logarithms. rev-vdW-DF2 and optB88-vdW are close kin, so their agreement shows little. Gases are ideal, with their translation, rigid rotation, symmetry number and spin. Calculated vibrations are r²SCAN+rVV10's harmonic ones, of the whole molecule and of the surface's light atoms that it engages. A small imaginary one counts as real, and any under 50 cm⁻¹ is raised to that. Estimated vibrations come from a rule of ours, which turns a gas's rigid motions into soft vibrations and is fitted to calculated ones, so their prefactors are only typical ones. On 919 calculated states, most of them outside that fit, it misses the free energy's thermal part by 12% on average (about 13-fold in a rate at 280 °C), and by far more with bulky ligands, so it's shifted to match a like calculated state where there is one. Every site is taken to cover 0.2 nm², to match the calculated one, to ignore its neighbours and to trap each molecule that strikes it while it's empty. Desorption follows from that by detailed balance. “At once” marks a constant over kT/h, about 10¹³ s⁻¹, where this theory fails and no spread is given. A reaction's rate is how fast an unreacted site is converted for good, if that were its only reaction. A product can fall back until its by-product leaves, or until a further step uses it up, which is assumed to take a second. Only the time that a site spends unreacted is counted, so a rate can exceed that step's. The rate includes the wait for a molecule, so it can't exceed the collisions, and methods that all reach that limit may still differ on the barrier. Tunnelling, other conformers and a weakly bound molecule's free gliding are left out, so the spread isn't the whole error. These are single steps on an ideal face, and not rates of growth.", "celsius": [150, 250, 350], "pressures_Pa": {"precursor": 10}}, "surfaces": {"Cl-terminated Si": {"is": "Si(100)-(2×1), with one Cl on each dimer atom", "slab's_band_edges_from_the_vacuum_eV": {"r²SCAN+rVV10": {"highest_filled": -6.22, "lowest_empty": -4.71}, "HSE06-D3(BJ)": {"highest_filled": -6.55, "lowest_empty": -4.6}}}, "SiO₂": {"is": "amorphous SiO₂ with 4.1 OH per nm²", "note": "This is one patch of 1.5 nm² of one glass, whose sites differ from each other and from other patches'. It has strained small rings, and hollows about 5 Å deep.", "slab's_band_edges_from_the_vacuum_eV": {"r²SCAN+rVV10": {"highest_filled": -8.15, "lowest_empty": -1.93}, "HSE06-D3(BJ)": {"highest_filled": -9.09, "lowest_empty": -1.75}}}}, "precursor_on_the_clean_surfaces": {"Cl-terminated Si": {"cell": "1.18 nm², 80 atoms before the gas, 2×2 k-points and 510 eV", "whole_molecule": {"held_by": "no bond or hydrogen bond, going by distances", "shortest_distances_Å": {"its Hf to the face's Cl": 3.69}, "binding_energy_eV": {"r²SCAN+rVV10": -0.33, "rev-vdW-DF2": -0.29, "optB88-vdW": -0.44, "HSE06-D3(BJ)": -0.44, "ωB97M-V": -0.38, "spread": "0.15 eV (45%)"}, "vibrations": "calculated", "desorption": {"log10_rate_constant_per_second": {"r²SCAN+rVV10": ["at once", "at once", "at once"], "rev-vdW-DF2": ["at once", "at once", "at once"], "optB88-vdW": [12.2, 12.9, "at once"], "HSE06-D3(BJ)": [12.2, 13.0, "at once"], "ωB97M-V": [12.9, "at once", "at once"]}}}, "fastest_reaction_by_r²SCAN+rVV10_at_250_C": {"equation": "HfCl₄ → HfCl₄, which only trades Cl with the face, and is left with no bond to it", "doubts": ["Some of these results are doubtful; see the notes after them."], "sort": "a reaction in which the face's Si–Cl bond parts", "lengths_at_its_top_Å": {"Si–Cl, parting": 2.44, "Cl–Si, forming": 2.4}, "barrier_eV": {"r²SCAN+rVV10": 0.84, "rev-vdW-DF2": 0.81, "optB88-vdW": 0.81, "HSE06-D3(BJ)": 0.81, "ωB97M-V": 0.82, "spread": "0.03 eV (4%)"}, "top_eV": {"r²SCAN+rVV10": 0.51, "rev-vdW-DF2": 0.52, "optB88-vdW": 0.37, "HSE06-D3(BJ)": 0.37, "ωB97M-V": 0.43, "spread": "0.15 eV (29%)"}, "reaction_energy_eV": {"r²SCAN+rVV10": -0.33, "rev-vdW-DF2": -0.28, "optB88-vdW": -0.43, "HSE06-D3(BJ)": -0.42, "ωB97M-V": -0.37, "spread": "0.15 eV (45%)"}, "vibrations": "calculated", "log10_prefactor_per_second_at_250_C": 11.3, "notes_on_the_results": {"doubts": ["By r²SCAN+rVV10 at 250 °C its product mostly falls back, so its rate rests on the assumed further step, and would be higher if that is quicker.", "Its product is a neutral HfCl₄ with no bond to the face, which could desorb. That wasn't calculated, so its rate isn't that of anything's staying, and leaves out any escape before that product falls back."]}}, "other_reactions": [{"equation": "HfCl₄ → HfCl₃* + Cl*, opening one of the face's Si–Si bonds", "doubts": ["Some of these results are doubtful; see the notes after them."], "r²SCAN+rVV10": {"top_eV": 2.0, "reaction_energy_eV": 1.88}, "notes_on_the_results": {"doubts": ["At 250 °C its product mostly falls back.", "Another proposed path, which might be lower, came to nothing in DFT.", "A stretch of its way has no located saddle, and a higher one may lie there.", "One of its bonds parts where no saddle was located, so its saddle is that of another stage."]}}]}, "SiO₂": {"cell": "1.45 nm², 101 atoms before the gas, 1×1 k-points and 540 eV", "whole_molecule": {"held_by": "2 bonds between its Hf and the face's O and 2 hydrogen bonds between its Cl and the face's H", "shortest_distances_Å": {"its Hf to the face's O": 2.32, "its Cl to the face's H": 2.36}, "its_most_stretched_bond": "Hf–Cl, by 6%", "bader_charge_of_the_bound_molecule_e": -0.04, "binding_energy_eV": {"r²SCAN+rVV10": -1.32, "rev-vdW-DF2": -1.03, "optB88-vdW": -1.28, "HSE06-D3(BJ)": -1.36, "ωB97M-V": -1.44, "spread": "0.41 eV (31%)"}, "vibrations": "calculated", "desorption": {"log10_prefactor_per_second_at_250_C": 17.4, "log10_rate_constant_per_second": {"r²SCAN+rVV10": [3.0, 5.7, 7.6], "rev-vdW-DF2": [6.4, 8.5, 9.9], "optB88-vdW": [3.5, 6.2, 8.0], "HSE06-D3(BJ)": [2.5, 5.4, 7.3], "ωB97M-V": [1.6, 4.6, 6.7], "spread": [4.8, 3.9, 3.2]}}}, "fastest_reaction_by_r²SCAN+rVV10_at_250_C": {"equation": "O–H* + HfCl₄ → O–HfCl₃* + HCl", "sort": "exchange of its Cl with the face's O–H", "lengths_at_its_top_Å": {"O–H, parting": 1.39, "H–Cl, forming": 1.43, "Hf–O, forming": 2.1}, "barrier_eV": {"r²SCAN+rVV10": 0.59, "rev-vdW-DF2": 0.57, "optB88-vdW": 0.59, "HSE06-D3(BJ)": 0.63, "ωB97M-V": 0.72, "spread": "0.15 eV (25%)"}, "top_eV": {"r²SCAN+rVV10": -0.73, "rev-vdW-DF2": -0.47, "optB88-vdW": -0.69, "HSE06-D3(BJ)": -0.73, "ωB97M-V": -0.72, "spread": "0.26 eV (36%)"}, "reaction_energy_with_the_by_product_in_the_gas_eV": {"r²SCAN+rVV10": -0.56, "rev-vdW-DF2": -0.43, "optB88-vdW": -0.59, "HSE06-D3(BJ)": -0.66, "ωB97M-V": -0.67, "spread": "0.24 eV (43%)"}, "desorption_barrier_of_the_by_product_eV": {"r²SCAN+rVV10": 0.5, "rev-vdW-DF2": 0.4, "optB88-vdW": 0.49, "HSE06-D3(BJ)": 0.43, "ωB97M-V": 0.49, "spread": "0.10 eV (20%)"}, "vibrations": "calculated", "log10_prefactor_per_second_at_250_C": 12.5}}}, "comparison": {"about": "These are calculated steps on ideal slabs, and no forecast of whether or where a film grows, even where the methods agree. A rule that we built on such steps called 22 of 50 published cases of selective deposition rightly (44%), where always saying “no selectivity” gets 25. What follows comes from the same states as the rates above. The precursor's uptake is how often an empty site gains it for at least a second. Where the bound molecule stays that long, every collision is assumed to count, less any that a calculated saddle before that state turns back. Otherwise it's the collisions times the chance of its likeliest reaction that leaves its central atom there. It has a range where a product can fall back or carry that atom off, or where the whole molecule, if it ignored its neighbours, would fill most sites but leaves within a second, as the further step that uses that state up takes a second or no time. Where r²SCAN+rVV10 has a by-product leave within that second, its calculated exit is the further step, and gives no range.", "log10_of_the_precursor's_uptake_on_Cl-terminated Si_over_that_on_SiO₂": {"r²SCAN+rVV10": ["-39.9 to -29.9", "-35.3 to -25.1", "-32.2 to -21.8"], "rev-vdW-DF2": ["-39.0 to -29.3", "-34.3 to -24.3", "-30.7 to -20.5"], "optB88-vdW": ["-37.4 to -27.4", "-33.4 to -23.1", "-30.5 to -20.1"], "HSE06-D3(BJ)": ["-37.4 to -27.7", "-33.3 to -23.3", "-30.5 to -20.3"], "ωB97M-V": ["-36.5 to -27.3", "-32.6 to -23.0", "-29.9 to -20.0"], "spread": [3.4, 2.7, 2.3]}, "at_250_C": "By r²SCAN+rVV10, on Cl-terminated Si the precursor is taken up by reacting (HfCl₄ → HfCl₃* + Cl*, opening one of the face's Si–Si bonds), at under 10^-10 s⁻¹. On Cl-terminated Si part of that reaction's way has no calculated top, so the rate may be too high. On Cl-terminated Si that reaction may have an easier way than the one that is given, so the rate may be too low. On SiO₂ the precursor is taken up by reacting (O–H* + HfCl₄ → O–HfCl₃* + HCl), at about 10^4 s⁻¹. Its calculated uptake is at least tenfold faster on SiO₂ by all 5 methods."}, "run_times": {"about": "Measured hours of all the calculations that this pair draws on, most of which other records share. A card is a GPU.", "programs": ["dft", "dft", "PET-MAD-S 1.6.0", "simple-dftd3 1.7"], "r²SCAN+rVV10": {"core_hours": 101.04}, "rev-vdW-DF2": {"core_hours": 3.86}, "optB88-vdW": {"core_hours": 5.63}, "HSE06-D3(BJ)": {"core_hours": 16.28, "card_hours": 0.03}, "ωB97M-V": {"core_hours": 83.88, "card_hours": 0.06}, "searches, and other runs": {"core_hours": 44.77, "card_hours": 0.06}}}